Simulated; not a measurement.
{"formula": "ZnRhF6", "space_group": "P-31c", "property": "lattice thermal conductivity", "of": {"temperature_K": 300}, "method": {"name": "the phonons' Boltzmann equation with three-phonon, four-phonon and isotope scattering but none by spins, and wave-like tunnelling between branches, on forces from r²SCAN", "program": "The DFT code, phono3py 4.13 and FourPhonon 1.3, with our own scripts for the force constants", "known_error": "Our test against measurement left out runs that failed such a check."}, "notes": ["The crystal is taken as perfectly ordered, and any mixing of its elements on one kind of site, as in a solid solution, would usually lower the conductivity, and greatly if their masses differ widely.", "The forces are those of the antiferromagnetic state that was calculated, at 0 K. Heat that the spins carry is left out, and so is their scattering of phonons. That scattering would lower the lattice's part, above all where the spins are disordered. In our test at 300 K, MnF₂, MnO and MnTe, and NiO and Fe₂O₃ with a U, came out at 0.7 to 1.4 times their measured conductivities, but Cr₂O₃ at 3.4 times.", "Wavevectors q are in the reciprocal axes of the conventional cell.", "The remaining notes are on the crystal's structure and ground state.", "r²SCAN can choose the wrong magnetic order, or give one to a crystal that really has none."], "caution": "Some of these results are doubtful; see the notes after them.", "structure": {"cell": {"a": 4.905, "c": 9.239}, "sites": [["Zn", "2c", "1/3", "2/3", 0.25], ["Rh", "2b", 0, 0, 0], ["F", "12i", 0.0113, 0.3227, 0.1218]], "relaxed_in": "r²SCAN", "starting_structure": "a calculated one from the Alexandria database"}, "values": {"conductivity_W_per_m_K": null}, "ground_state": {"method": "r²SCAN", "program": "dft", "energy_above_hull_meV_per_atom": 6, "magnetic_order": "antiferromagnetic"}, "notes_on_the_results": {"notes": ["The conductivity isn't settled, since the fitted force constants miss the cubic forces by 29.9%, where the limit is 25%. That is a failure of the fit, which in a magnet or a metal can come of the electrons changing their state as the atoms move.", "The solution itself came to 3.48 W/(m K), as a mean over directions. That and the figures below may be far off, and count as no values. The force constants were fitted to the forces in 84 randomly displaced supercells, with Born charges found by perturbation theory with PBEsol+U, on the crystal as relaxed in that, with a U of 3.5 eV on Rh.", "By direction, the solution came to 2.83 W/(m K) in the plane of a and b, and 4.79 along c.", "The heat capacity is 2.88 MJ/(m³ K). In displacements as large as classical thermal motion's, the cubic forces are 19% of the harmonic ones. The strongest bonds set that figure, which says little of a loosely held atom. Over all the modes, most of which carry little heat, the phonons' widths are on average 4.1% of their frequencies. Four-phonon collisions make 9% of the scattering of those that carry the heat.", "Half of the heat is carried by phonons below 60 cm⁻¹, and nine tenths below 196, in a spectrum that reaches 652. Half is carried by free paths of over 13 nm, in modes that hold 1.7% of the heat capacity. Half is carried by phonons that are faster than 2.2 km/s, and half by those that live longer than 5.4 ps. These medians follow whichever modes still carry the heat, so more scattering can raise them.", "By frequency, in steps of 50 cm⁻¹ from zero, the shares of the heat are 41, 37, 8, 4, 2, 2 and 1%, with 4% above 350. By branch, counted from the lowest at each wavevector, the first 6 carry 26, 17, 23, 5, 7 and 4%, and the other 42 together 18%.", "These are the 8 modes with the largest shares of the heat on this mesh of 405 wavevectors, each with its number of equivalent wavevectors, its frequency, speed and lifetime, and their joint share: branch 3 at q = (1/9, 0, 0), ×6, 33 cm⁻¹, 3.6 km/s, 21 ps, 5.8%; branch 1 at q = (1/9, 0, 1/5), ×12, 25 cm⁻¹, 2.2 km/s, 34 ps, 5.4%; branch 3 at q = (1/9, 0, 1/5), ×12, 50 cm⁻¹, 4.2 km/s, 6.2 ps, 3.7%; branch 3 at q = (0, 0, 1/5), ×2, 34 cm⁻¹, 4.5 km/s, 27 ps, 3.3%; branch 2 at q = (1/9, 0, 1/5), ×12, 27 cm⁻¹, 2.6 km/s, 12 ps, 2.8%; branch 1 at q = (1/9, 0, 0), ×6, 18 cm⁻¹, 2.1 km/s, 31 ps, 2.8%; branch 1 at q = (1/9, 0, 2/5), ×12, 41 cm⁻¹, 2.6 km/s, 11 ps, 2.0%; branch 2 at q = (1/9, 0, 0), ×6, 23 cm⁻¹, 2.6 km/s, 12 ps, 1.7%. The modes nearest Γ also stand for the longer waves that the mesh misses, so their shares, and those of the lowest frequencies, depend on the mesh.", "It would be 9% higher without four-phonon scattering, the same with one isotope of each element, and the same by relaxation times. Tunnelling between modes gives 16% of it, or 0.55 W/(m K), which is left out of the shares of the heat above. Our own correction for the longest sound waves, which phono3py's mesh samples poorly, gives 10% of the conductivity. In grains of 100 nm, whose walls scatter every phonon, it is 2.93 W/(m K), or 84% as much. That includes 0.55 W/(m K) of tunnelling, which was calculated again with the walls' scattering added to the modes' widths. Of the heat in those grains, tunnelling aside, half is carried below 66 cm⁻¹ and nine tenths below 232, and the lowest three branches carry 59%. With tunnelling, the conductivity within such a grain is 2.35 W/(m K) along a, 2.35 along b and 4.09 along c. Tunnelling isn't calculated again for the mean values without four-phonon scattering and with one isotope of each element, but is held at 0.55 W/(m K).", "By the fitted force constants, the lowest optical mode at Γ is 93 cm⁻¹, moving the atoms mostly perpendicular to c, with 52% of its kinetic energy on F and 48% on Rh; and the lowest mode of the waves that double the cell, at A, is 50 cm⁻¹, moving the atoms mostly perpendicular to c, with 44% of its kinetic energy on F, 35% on Rh and 21% on Zn. A mode can be low because its atoms are heavy, so these shares needn't show which atom is held most loosely.", "At 300 K its phonons are strongly damped. Heat then also shifts their frequencies, which is left out, and can change the value by a third or more.", "A separate calculation of its harmonic spectrum, by frozen waves, found no imaginary mode at its own wavevectors.", "The remaining notes are on the crystal's structure and ground state.", "The crystal lies 6 meV per atom above another structure of this formula, one from the Materials Project in space group R-3.", "Without a U, the gap in r²SCAN of a compound with moments on an open d shell can be several times too narrow.", "The ground state leaves out spin–orbit coupling, which is strong on Rh, and can change or remove the moments, and with them the order and any gap."]}, "run_times": {"this_property": ["Drawing of randomly displaced supercells: 2 s on 4 vCPUs (AMD EPYC).", "r²SCAN single point, 88 runs (spin-polarised): from 46 s (48 atoms, 30 k-points) to 11 min (80 atoms, 30 k-points) on 16 vCPUs, summing to 5.9 h.", "PBEsol+U single point, 4 runs (16 atoms, spin-polarised): from 5 s to 13 s (both of those: 75 k-points) on 4 vCPUs, summing to 40 s.", "PBEsol+U single point (16 atoms, 256 k-points, spin-polarised): 15 s on 16 vCPUs (Intel Xeon).", "PBEsol+U search for the lowest filling of the orbitals, 2 runs (16 atoms, 18 k-points, spin-polarised, light settings): 7 to 18 s each on 4 vCPUs (AMD EPYC).", "PBEsol+U relaxation (16 atoms, 75 k-points, spin-polarised, 5 steps): 10 s on 16 vCPUs (Intel Xeon).", "PBEsol+U single point with band energies, 2 runs (16 atoms, 256 k-points, spin-polarised): 13 s (bands at 19 k-points) and 19 s (bands at 71 k-points) on 16 vCPUs (Intel Xeon).", "PBEsol+U DFPT permittivity and Born charges with their ground state (16 atoms, 150 k-points, further k-points of its own for the field's response, spin-polarised): 78 s on 16 vCPUs (Intel Xeon).", "phono3py and FourPhonon, phonon Boltzmann transport with three-phonon scattering and randomly sampled four-phonon processes, after a fit of force constants to given forces (16 atoms, 405 three-phonon q-points): 3.4 min on 16 vCPUs (AMD EPYC).", "Together these used 96 vCPU-hours."]}}